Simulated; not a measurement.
{"formula": "TiSnO3", "space_group": "R-3", "property": "point defect", "of": {"defect": "O vacancy"}, "method": {"name": "DD-RSH-CAM supercell at one k-point, with the atoms held where r²SCAN+rVV10 left them after a search in PBEsol, and corrected for its size", "program": "VASP 6.6.1, with our DFT code for the band gap and the permittivities, and pydefect 0.10.1 for the correction", "known_error": "Seven anion vacancies' levels were 0.2 eV from measured ones on average."}, "notes": ["Charges from +2 to 0 were calculated, in a supercell of 60 atoms whose images lie 10.1 Å apart. There, at one mean-value k-point, away from Γ, VASP relaxed six defect structures with PBEsol, and then, with r²SCAN+rVV10, the best at each charge that the defect held. A relaxation stops, often at its first step in the second functional, once it is predicted to gain under 4 meV more in the first or 8 meV in the second, and that gain is counted. One that runs out of steps may have up to 50 meV left. The size correction (after Kumagai and Oba) uses a static permittivity of 10 to 30 by axis.", "VASP then ran DD-RSH-CAM on three of the defect's structures and on the perfect cell, with the atoms held. Those are the states that were stable in r²SCAN or might become so, and the hybrid hasn't tested any other charge. The valence-band top is the perfect cell's highest level, moved by r²SCAN's step from its k-point to the true top, and the gap of 2.5 eV is DD-RSH-CAM's by our DFT code. These values leave out spin–orbit coupling, which hardly changes the ground state's gap. DD-RSH-CAM's share of exact exchange falls from 100% at short range to 18% at long range, which is the inverse of the crystal's electronic permittivity, and is half way between at 0.4 Å. Where a band edge is made of d levels whose shell isn't full, DD-RSH-CAM's gap can be far too wide: by 1 to 3 eV in the monoxides from MnO to NiO (Liu et al., 2020, J. Phys.: Condens. Matter 32, 015502). In our tests it is 0.7 eV too wide in TiO₂, whose shell is empty, and in LiCoO₂, whose cobalt has no moment, it is 6.5 eV where HSE06 gives 4.2.", "The remaining notes are on the crystal's structure and ground state.", "The gap in r²SCAN+rVV10 is typically 20 to 30% too narrow, by our tests."], "caution": "Some of these results are doubtful; see the notes after them.", "values": {"host_band_gap_eV": 2.51, "stable_charges": [2, 1, 0], "further_charges_may_be_stable": true, "transition_levels": [{"charges": "+2/+1", "above_valence_band_eV": 1.03, "below_conduction_band_eV": 1.48}, {"charges": "+1/0", "above_valence_band_eV": 1.41, "below_conduction_band_eV": 1.1}]}, "structure": {"cell": {"a": 5.061, "c": 20.541}, "sites": [["Ti", "6c", 0, 0, 0.1701], ["Sn", "6c", 0, 0, 0.393], ["O", "18f", 0.0012, 0.3554, 0.5519]], "relaxed_in": "r²SCAN+rVV10", "starting_structure": "a calculated one from the Materials Project"}, "ground_state": {"method": "r²SCAN+rVV10", "program": "our DFT code", "energy_above_hull_meV_per_atom": 27, "magnetic_order": "none"}, "notes_on_the_results": {"notes": ["As the Fermi level rises through the gap, the defect's charge goes from +2 to +1, then 0. (+2/+1) lies 1.03 eV above the valence-band top and 1.48 eV below the conduction-band bottom. (+1/0) lies 1.41 eV above the valence-band top and 1.10 eV below the conduction-band bottom. No negative state was found to be stable in the gap.", "Counting from the valence-band top, the study from r²SCAN+rVV10's energies, in HSE06's gap of 1.9 eV, has (+2/+1) at 0.54 eV; (+1/0) at 0.95 eV. That puts (+2/+1) 1.35 eV and (+1/0) 0.94 eV below HSE06's conduction-band bottom.", "At a charge of +2, its 2 nearest Ti (at first 1.92 to 1.99 Å away) move about 0.35 Å outwards, and its nearest Sn (at first 2.12 Å away) moves about 0.5 Å outwards. At a charge of +1, with one unpaired electron and 46% of the atoms' spin on one Sn, its 2 nearest Ti (at first 1.92 to 1.99 Å away) move about 0.25 Å outwards, and its nearest Sn (at first 2.12 Å away) moves about 0.3 Å inwards. At a charge of 0, its 2 nearest Ti (at first 1.92 to 1.99 Å away) move about 0.1 Å outwards, and its nearest Sn (at first 2.12 Å away) moves about 0.5 Å inwards.", "At a charge of +2, DD-RSH-CAM leaves a force of 0.8 eV/Å, net of any in the perfect cell, on an atom, so that state might gain up to some tenths of an eV by relaxing.", "No run was made at a negative charge, since the search stops where PBEsol shows no level of the defect's own for more electrons, so such a state isn't ruled out."]}, "run_times": {"this_property": ["Our DFT code, r²SCAN DFPT permittivity and Born charges with their ground state (10 atoms, 108 k-points, further k-points of its own for the field's response): 14 s on 16 vCPUs (AMD EPYC).", "Our DFT code, RPA@r²SCAN dielectric matrix at one q-point with its ground state (10 atoms, 4 k-points, 634 empty bands, 150 eV screening cutoff): 9 s on 16 vCPUs (Intel Xeon).", "Our DFT code, DD-RSH-CAM single point (10 atoms, 108 k-points): 30 s on 16 vCPUs (Intel Xeon).", "Our DFT code, DD-RSH-CAM's screened stand-in single point with band energies (10 atoms, 108 k-points, bands at 2 k-points): 65 s on 16 vCPUs (Intel Xeon).", "Our DFT code, r²SCAN single point, 2 runs (10 atoms): 6 s (81 k-points) and 10 s (256 k-points) on 4 vCPUs (AMD EPYC).", "Our DFT code, r²SCAN single point with band energies, 3 runs (10 atoms, 81 k-points): from 8 s (bands at 33 k-points) to 10 s (bands at 69 k-points) on 4 vCPUs (AMD EPYC), summing to 26 s.", "Our DFT code, HSE06 single point with band energies (10 atoms, 108 k-points, bands at 2 k-points): 52 s on 16 vCPUs (Intel Xeon).", "Our DFT code, r²SCAN single point with band energies (10 atoms, 196 k-points, bands at 4 k-points): 5 s on 4 vCPUs (AMD EPYC 9R45).", "Our DFT code, r²SCAN DFPT Γ-point phonons, permittivity and Born charges with their ground state (10 atoms, 108 k-points, further k-points of its own for the field's response): 67 s on 4 vCPUs (Intel Xeon 6975P-C).", "pydefect, finite-size charge corrections, 8 runs: 2 s each on 4 vCPUs (AMD EPYC), summing to 16 s.", "Its runs, timed or not, include those on the perfect crystal, and the semilocal search for the defect's structures."]}}